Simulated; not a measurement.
{"formula": "CuGaSe2", "space_group": "I-42d", "property": "relaxed structure and ground state", "method": {"name": "OFR2", "program": "VASP 6.6.1", "in_general": "The crystal is relaxed with density functional theory in VASP, a plane-wave PAW code, using OFR2, a meta-GGA functional that takes the density's Laplacian in place of the orbitals' kinetic energy, with spin. DFT starts from a learned potential's guess (PET-MAD or PET-OMat) where that lies near the starting structure, and from the starting structure too where the guess goes far. A few collinear magnetic orders are tried wherever a moment survives, and the relaxation keeps the starting symmetry unless such an order lowers it. All this is at 0 K, for perfectly ordered crystals, without zero-point energy, spin–orbit coupling, a Hubbard U or long-range dispersion forces. VASP gives the energies, forces and stresses, and our own optimiser moves the atoms and the cell, with the stress corrected for the finite cutoff. In our tests 14 of 17 magnets with up to four atoms gave a result, for 4 to 38 core-hours each, and most larger ones hadn't after three hours on 16 CPUs. Its stress missed its energy's slope by enough to move the volumes of elemental H, Mn and Fe by 4 to 5%, and its forces on Zr were noisy by up to 0.08 eV/Å. Two elements that it doesn't take here converged in it to energies that seem too low by over 0.1 eV per atom, and a compound could do the same.", "caveats": ["In our tests this functional took one or more elements, which it isn't run on, to energies that seem too low by over 0.1 eV per atom. A compound could do the same."]}, "values": {"volume_Å3_per_atom": 21.44, "density_g_per_cm3": 5.64, "formation_energy_eV_per_atom": -0.507, "band_gap_eV": 0.32, "least_direct_gap_eV": 0.32, "magnetic_order": "none"}, "structure": {"cell": {"a": 5.571, "c": 11.054}, "sites": [["Cu", "4a", 0, 0, 0], ["Ga", "4b", 0, 0, 0.5], ["Se", "8d", 0.2436, 0.25, 0.125]], "relaxed_in": "OFR2", "starting_structure": "a measured one from the Crystallography Open Database", "before_relaxation": {"space_group": "I-42d", "cell": {"a": 5.619, "c": 11.026}, "sites": [["Cu", "4a", 0, 0, 0], ["Ga", "4b", 0, 0, 0.5], ["Se", "8d", 0.2506, 0.25, 0.125]]}}, "measured": ["Measured at 293 K: a = 5.619 Å and c = 11.026 Å (Souilah et al., Journal of Solid State Chemistry, 2010; COD 1563485). The relaxed volume is 1.4% smaller. In the measured cell, the relaxed fractional coordinates put every atom within 0.04 Å of its measured place."], "notes_on_the_results": {"notes": ["Relaxed CuGaSe₂: space group I-42d, 8 atoms in the primitive cell, 21.44 Å³ per atom, 5.64 g/cm³", "Neighbours: Cu has 4 Se at 2.39 Å [CuSe₄ tetrahedron]. Ga has 4 Se at 2.43 Å [GaSe₄ tetrahedron]. Se has 2 Cu at 2.39 Å and 2 Ga at 2.43 Å. The shortest Cu–Cu distance is 3.92 Å, Cu–Ga 3.92 Å and Ga–Ga 3.92 Å.", "Formation energy: −0.507 eV per atom, from fcc Cu (space group Fm-3m), α-Ga (space group Cmce) and trigonal Se (space group P3_121).", "Magnetism: no moments survive from a start with parallel spins.", "Band gap (OFR2): 0.32 eV, direct, at Γ."]}, "run_times": {"this_calculation": ["VASP, OFR2 single point, 3 runs (8 atoms): from 69 s (32 k-points, spin-polarised, light settings) to 1.9 min (147 k-points) on 4 vCPUs (Intel Xeon), summing to 4.7 min.", "The learned potential PET-OMat, finite-difference Hessian to precondition DFT's relaxation (8 atoms): 10 s on 4 vCPUs (AMD EPYC).", "VASP, OFR2 relaxation (8 atoms, 75 k-points, 3 steps): 2.4 min on 16 vCPUs (AMD EPYC).", "VASP, OFR2 single point with band energies (8 atoms, 147 k-points, bands at 96 k-points): 8.0 min on 16 vCPUs (AMD EPYC).", "Together these used 3.1 vCPU-hours."]}}